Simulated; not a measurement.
{"formula": "Bi2ZnS4", "space_group": "C2/m", "property": "Bader charges", "method": {"name": "r²SCAN, with Bader's analysis of the density", "program": "our DFT code", "known_error": "In our tests on over 100 crystals, our DFT code's and VASP's mean charges of an element differed by 0.01 e in the median, and by about 0.3 e at most, in perchlorates, where our DFT code's match a calculation with all the electrons."}, "notes": ["Sites are numbered by element in the order of the structure's list, and are given only where an element's atoms differ by 0.05 e or more.", "A Bader charge is not an oxidation state: in a salt it's usually smaller, and in an alloy it also counts how the atoms share the space.", "Our own script averages the atoms' charges, and gives any maximum of the density on a bond between two like atoms of a non-metal or metalloid to those atoms.", "The values leave out spin–orbit coupling.", "The remaining notes are on the crystal's structure and ground state.", "Without spin–orbit coupling, the gap in r²SCAN of a compound of Pb, Bi or Po can be far wider than the real one, as it is in PbTe and Bi₂Te₃.", "With spin–orbit coupling a gap in r²SCAN is usually too narrow, so it needn't be nearer the real one than the gap without."], "structure": {"cell": {"a": 12.78, "b": 3.99, "c": 14.508, "beta": 115.72}, "sites": [["Bi", "4i", 0.2229, 0, 0.3714], ["Bi", "4i", 0.3514, 0, 0.136], ["Zn", "2a", 0, 0, 0], ["Zn", "2c", 0, 0, 0.5], ["S", "4i", 0.0097, 0, 0.1622], ["S", "4i", 0.153, 0, 0.6661], ["S", "4i", 0.335, 0, 0.9515], ["S", "4i", 0.3935, 0, 0.5573]], "relaxed_in": "r²SCAN", "starting_structure": "a calculated one from the Open Quantum Materials Database"}, "values": {"mean_charges_e": {"Bi": 1.36, "Zn": 1.01, "S": -0.93}, "charges_of_unlike_sites_e": {"S1": -0.9, "S2": -0.92, "S3": -0.93, "S4": -0.97}, "mean_basin_volumes_Å3": {"Bi": 23.1, "Zn": 12.0, "S": 27.1}}, "ground_state": {"method": "r²SCAN", "program": "our DFT code", "energy_above_hull_meV_per_atom": 68, "magnetic_order": "none"}, "run_times": {"this_property": ["Our DFT code, r²SCAN single point with Bader charges (14 atoms, 144 k-points): 9 s on 16 vCPUs (AMD EPYC)."]}}